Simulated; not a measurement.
{"formula": "Mg6Pd2In", "space_group": "Immm", "property": "relaxed structure and formation energy", "method": {"name": "r²SCAN", "program": "dft", "known_error": "On alloys and other crystals with few anions or none in our tests, it missed measured formation enthalpies by 0.05 eV per atom and volumes by 1.5% on average. Its competing phases and elements may have used any of our builds. Put on one zero, their energies agreed within 0.13 meV per atom in nine of ten, but about one magnetic run in fifty ended in another state."}, "notes": ["A learned potential took the relaxation's first steps, and DFT finished it. No distortion of lower symmetry was looked for, except any that an order of spins or orbitals brings, so the crystal may be unstable against one.", "The hull is built from a list of measured and predicted phases of these elements, in the same method. Most of those were relaxed by a learned potential and then loosely by DFT, which in a few left the potential's cell as it was.", "In our tests the cohesive energies of 22 transition metals missed by 0.4 eV per atom on average, and a compound carries its elements' errors in proportion.", "The states at the Fermi level are averaged over about 0.1 eV.", "A label such as Mg1 counts that element's sites, in the structure's order.", "The formation energy is relative to hcp Mg, fcc Pd (ferromagnetic in r²SCAN, unlike the real metal; the moments lower that metal by about 10 meV per Pd atom) and tetragonal In.", "Our list of phases has no other structure of this formula, so none was compared."], "values": {"formation_energy_eV_per_atom": -0.384, "energy_above_hull_meV_per_atom": 21, "cohesive_energy_eV_per_atom": 2.7, "band_gap_eV": 0.0, "states_at_fermi_level_per_eV_per_atom": 0.32, "unenhanced_sommerfeld_coefficient_mJ_per_K2_per_mol_of_atoms": 0.76, "density_g_per_cm3": 4.31, "volume_Å3_per_atom": 20.26, "magnetic_order": "none", "dimensions_of_bonding": 3, "is_polar": false, "nearest_neighbours_Å": {"Mg–Pd": 2.59, "Pd–In": 2.78, "Mg–In": 2.99}, "neighbours": {"Mg1": "3 Pd (1 at 2.59 and 2 at 2.76 Å), 1 In at 3.08 Å and 7 Mg at 3.14 to 3.30 Å", "Mg2": "2 Pd at 2.63 and 2.74 Å, 2 In at 2.99 and 3.02 Å and 9 Mg at 3.16 to 3.55 Å", "Mg3": "3 Pd (2 at 2.75 and 1 at 2.85 Å), 2 In at 3.04 and 3.22 Å and 8 Mg (3 at 3.18, 2 at 3.23 and 3 at 3.55 Å)", "Pd1": "8 Mg (2 at 2.63, 4 at 2.76 and 2 at 2.85 Å), 1 In at 2.78 Å and 1 Pd at 2.99 Å", "Pd2": "8 Mg (2 at 2.59, 2 at 2.74 and 4 at 2.75 Å) and 1 Pd at 2.75 Å", "In1": "2 Pd at 2.78 Å and 8 Mg (4 at 2.99 and 4 at 3.04 Å)", "In2": "12 Mg (4 at 3.02, 4 at 3.08 and 4 at 3.22 Å) [icosahedron]"}, "lowest_mixture_of_other_formulas": [{"formula": "Mg2Pd", "space_group": "Fd-3m", "share_of_atoms": 0.5, "formation_energy_eV_per_atom": -0.528, "structure_is_from": "the Materials Project"}, {"formula": "Mg6PdIn2", "space_group": "P-62m", "share_of_atoms": 0.5, "formation_energy_eV_per_atom": -0.283, "structure_is_from": "OQMD"}], "energy_above_that_mixture_meV_per_atom": 21}, "structure": {"cell": {"a": 8.543, "b": 8.739, "c": 9.77}, "sites": [["Mg", "8l", 0, 0.1962, 0.1606], ["Mg", "8m", 0.2949, 0, 0.2479], ["Mg", "8n", 0.3141, 0.2967, 0], ["Pd", "4e", 0.1749, 0, 0], ["Pd", "4i", 0, 0, 0.3593], ["In", "2b", 0, 0.5, 0.5], ["In", "2d", 0.5, 0, 0.5]], "relaxed_in": "r²SCAN", "before_relaxation": {"source": "a calculated one from the Alexandria database", "space_group": "Immm", "cell": {"a": 8.599, "b": 8.726, "c": 9.965}, "sites": [["Mg", "8l", 0, 0.1948, 0.1589], ["Mg", "8m", 0.295, 0, 0.2479], ["Mg", "8n", 0.3129, 0.2982, 0], ["Pd", "4e", 0.1775, 0, 0], ["Pd", "4i", 0, 0, 0.3594], ["In", "2b", 0, 0.5, 0.5], ["In", "2d", 0.5, 0, 0.5]]}}, "notes_on_the_results": {"notes": ["The relaxed crystal is itself among the listed phases, one from Alexandria.", "No moments survive from a start with parallel spins."]}, "run_times": {"relaxation_and_ground_state": ["The learned potential PET-MAD, first guess at the structure, which DFT may not use (18 atoms): 13 s on 4 vCPUs (Intel Xeon).", "r²SCAN single point, 2 runs (18 atoms): 17 s (96 k-points, light settings) and 26 s (3×3×3 k-mesh, spin-polarised) on 4 vCPUs (AMD EPYC).", "r²SCAN single point, 2 runs (18 atoms): 9 s (256 k-points) and 9 s (96 k-points, spin-polarised, light settings) on 16 vCPUs (AMD EPYC).", "r²SCAN relaxation, 2 runs (18 atoms, 5 steps): 12 s (108 k-points) and 19 s (256 k-points) on 16 vCPUs (AMD EPYC).", "r²SCAN single point with band energies (18 atoms, 5×5×5 k-mesh, bands at 102 k-points): 18 s on 16 vCPUs (AMD EPYC).", "Together these used 22 vCPU-minutes."]}}